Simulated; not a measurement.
{"formula": "YbVO4", "space_group": "I4_1/amd", "property": "a calculation that gave no result", "of": "the optical frequencies, with the atoms that move in each", "method": {"name": "lattice dynamics at Γ, starting from the crystal as relaxed in r²SCAN+D4", "program": "our DFT code", "in_general": "The harmonic frequencies at the zone centre of the primitive cell are calculated in the ground state's own method and magnetic order, for a metal or an insulator. They leave out the longitudinal shift, anharmonicity and the rest of the zone, so they can't show that a crystal is stable. Against 15 or more crystals' measurements, r²SCAN's and HSE06's highest frequency was typically 2 or 3% off, more if soft. Our DFT code gives the force constants, or VASP the forces on displaced atoms, from which our own scripts take them. The scripts impose the crystal's symmetry and the acoustic sum rule, and find the modes."}, "notes": ["Its times may leave out other runs that it had begun."], "structure": {"origin_choice": 2, "cell": {"a": 7.023, "c": 6.226}, "sites": [["Yb", "4a", 0, 0.75, 0.125], ["V", "4b", 0, 0.25, 0.375], ["O", "16h", 0, 0.0631, 0.2005]], "relaxed_in": "r²SCAN+D4", "starting_structure": "a calculated one from the Materials Project"}, "notes_on_the_results": {"notes": ["The electrons, or their response, did not reach self-consistency."]}, "run_times": {"this_calculation": ["Our DFT code, r²SCAN+D4 finite-difference Γ-point phonons with their ground state, with its SCF unconverged, 2 runs (12 atoms, 192 k-points, spin-polarised): 5.1 to 6.3 min each on 16 vCPUs."]}}